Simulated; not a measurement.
{"formula": "La8CoPdPt2", "space_group": "P2/m", "property": "Bader charges", "method": {"name": "r²SCAN, with Bader's analysis of the density", "program": "our DFT code", "known_error": "In our tests on over 100 crystals, our DFT code's and VASP's mean charges of an element differed by 0.01 e in the median, and by about 0.3 e at most, in perchlorates, where our DFT code's match a calculation with all the electrons."}, "notes": ["Sites are numbered by element in the order of the structure's list, and are given only where an element's atoms differ by 0.05 e or more.", "A Bader charge is not an oxidation state: in a salt it's usually smaller, and in an alloy it also counts how the atoms share the space.", "Our own script averages the atoms' charges, and gives any maximum of the density on a bond between two like atoms of a non-metal or metalloid to those atoms.", "Electrons between the atoms, as in an electride, count as an atom's unless the density has a maximum there.", "The values leave out spin–orbit coupling.", "The remaining notes are on the crystal's structure and ground state.", "r²SCAN puts the magnetic metals Cr, Fe and Co too low in energy beside many of their compounds, so one that has been made can seem unstable, most of all where that element is among its competing phases."], "caution": "The crystal's structure or ground state is in some doubt; see the notes after the results.", "values": {"mean_charges_e": {"La": 1.07, "Co": -1.93, "Pd": -2.07, "Pt": -2.28}, "charges_of_unlike_sites_e": {"La1": 1.05, "La2": 1.15, "La3": 1.03}, "mean_basin_volumes_Å3": {"La": 29.8, "Co": 29.6, "Pd": 38.9, "Pt": 39.7}}, "structure": {"cell": {"a": 6.245, "b": 8.875, "c": 6.97, "beta": 89.65}, "sites": [["La", "2m", 0.3801, 0, 0.7487], ["La", "2n", 0.4009, 0.5, 0.7486], ["La", "4o", 0.109, 0.232, 0.2354], ["Co", "1a", 0, 0, 0], ["Pd", "1b", 0, 0.5, 0], ["Pt", "2l", 0.5, 0.2504, 0.5]], "relaxed_in": "r²SCAN", "starting_structure": "a calculated one from the Alexandria database"}, "ground_state": {"method": "r²SCAN", "program": "our DFT code", "energy_above_hull_meV_per_atom": 102, "magnetic_order": "ferromagnetic", "kind_of_order_is_decided_in_this_method": false}, "notes_on_the_results": {"notes": ["The remaining notes are on the crystal's structure and ground state.", "The magnetic order is undecided, since a rougher run with opposed spins, which are slight within the atomic spheres, ended near or below parallel spins and wasn't followed up. DFT often gives a metal weak moments that the real one lacks, so this one's may not be real."]}, "run_times": {"this_property": ["Our DFT code, r²SCAN single point with Bader charges (12 atoms, 224 k-points, spin-polarised): 2.7 min on 16 vCPUs (Intel Xeon)."]}}